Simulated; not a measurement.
{"formula": "CuSi2P3", "space_group": "Cc", "property": "Seebeck coefficient against doping and temperature", "of": {"carriers": "holes"}, "method": {"name": "Boltzmann equation at a constant relaxation time, on HSE06's bands with spin–orbit coupling, as our own script fitted them to its levels and r²SCAN's", "program": "The DFT code and BoltzTraP2 26.3.1", "known_error": "In our tests on 16 doped crystals with gaps under 1 eV in r²SCAN, it missed 66 measured coefficients by 20 μV/K in the median, and nine in ten by under 70."}, "notes": ["BoltzTraP2 interpolated the bands from 534 k-points that symmetry leaves distinct, and misses further points near the edges by about 1 meV.", "Each mass is that of one parabolic band with as many holes and the same conductivity or Seebeck coefficient. Those are of the holes alone, and count the undoped crystal's own among them.", "While one sign of carrier conducts, the coefficient depends on how the relaxation time changes with energy, and not on its length. The second set of values has scattering in proportion to the density of states, which in doped crystals missed measurements by more, nearly always falling short, and sometimes had the wrong sign.", "The highest power factor is sought among the dopings of 10¹⁷ to 10²¹ per cm³ that give the coefficient the carriers' own sign, and leave the Fermi level within 0.5 eV of the gap.", "Doping only moves the Fermi level in the static crystal's bands, which is crude at 10²¹ per cm³. Phonon drag and polarons are left out, and whether the crystal can be so doped or so heated isn't calculated."], "caution": "Some of these results are doubtful; see the notes after them.", "structure": {"cell": {"a": 6.383, "b": 11.104, "c": 6.389, "beta": 109.06}, "sites": [["Cu", "4a", 0, 0.0859, 0], ["Si", "4a", 0.0054, 0.249, 0.497], ["Si", "4a", 0.4834, 0.0824, 0.4958], ["P", "4a", 0.1176, 0.0832, 0.3729], ["P", "4a", 0.1245, 0.2526, 0.8769], ["P", "4a", 0.1267, 0.4183, 0.374]], "relaxed_in": "r²SCAN", "starting_structure": "a calculated one from the Alexandria database"}, "values": {"net_doping_per_cm3": [1e+18, 1e+19, 1e+20, 1e+21], "seebeck_coefficient_microvolt_per_K": {"300 K": [547, 350, 164, 27], "600 K": [622, 424, 228, 59], "900 K": [523, 463, 268, 90]}, "seebeck_coefficient_with_scattering_by_density_of_states_microvolt_per_K": {"300 K": [492, 298, 135, 10], "600 K": [589, 392, 201, 25], "900 K": [405, 428, 235, 45]}, "seebeck_coefficient_by_axis_microvolt_per_K": {"best conducting": {"300 K": [552, 354, 166, 26], "600 K": [623, 425, 228, 53], "900 K": [553, 460, 264, 80]}, "second": {"300 K": [534, 337, 153, 25], "600 K": [612, 414, 220, 59], "900 K": [516, 458, 264, 95]}, "third": {"300 K": [554, 358, 185, 51], "600 K": [666, 470, 277, 118], "900 K": [191, 529, 342, 171]}}, "conductivity_over_relaxation_time_1e18_per_ohm_m_s": {"300 K": [0.056, 0.56, 5.5, 44], "600 K": [0.052, 0.52, 5.1, 42], "900 K": [0.057, 0.48, 4.7, 39]}, "conductivity_over_relaxation_time_by_axis_1e18_per_ohm_m_s": {"best conducting": {"300 K": [0.12, 1.2, 12, 100], "600 K": [0.12, 1.2, 12, 93], "900 K": [0.12, 1.1, 11, 84]}, "second": {"300 K": [0.04, 0.4, 3.6, 25], "600 K": [0.034, 0.34, 3.3, 24], "900 K": [0.036, 0.3, 2.9, 23]}, "third": {"300 K": [0.0046, 0.046, 0.45, 7.5], "600 K": [0.0053, 0.053, 0.55, 8.2], "900 K": [0.011, 0.065, 0.67, 9.1]}}, "undoped_seebeck_coefficient_microvolt_per_K": {"600 K": -148, "900 K": -121}, "undoped_seebeck_coefficient_with_scattering_by_density_of_states_microvolt_per_K": {"600 K": -500, "900 K": -281}, "undoped_seebeck_coefficient_by_axis_microvolt_per_K": {"best conducting": {"600 K": -82, "900 K": -47}, "second": {"600 K": -819, "900 K": -12}, "third": {"600 K": 253, "900 K": -554}}, "undoped_conductivity_over_relaxation_time_1e18_per_ohm_m_s": {"600 K": 0.00073, "900 K": 0.033}, "undoped_conductivity_over_relaxation_time_by_axis_1e18_per_ohm_m_s": {"best conducting": {"600 K": 0.0015, "900 K": 0.063}, "second": {"600 K": 0.00036, "900 K": 0.019}, "third": {"600 K": 0.00036, "900 K": 0.016}}, "undoped_carriers_of_each_sign_per_cm3": {"600 K": 5800000000000000.0, "900 K": 2.8e+17}, "fermi_level_below_the_valence_band_top_eV": {"300 K": [-0.1, -0.04, 0.04, 0.25], "600 K": [-0.25, -0.13, 0.0, 0.24], "900 K": [-0.42, -0.24, -0.05, 0.22]}, "conductivity_mass_in_electron_masses": {"300 K": [0.5, 0.5, 0.51, 0.64], "600 K": [0.54, 0.54, 0.55, 0.68], "900 K": [0.58, 0.59, 0.6, 0.73]}, "seebeck_mass_in_electron_masses": {"300 K": [1.5, 1.5, 1.5, 0.9], "600 K": [1.4, 1.4, 1.3, 0.99], "900 K": [1.2, 1.2, 1.2, 1.1]}, "highest_power_factor_over_relaxation_time_1e10_W_per_m_K2_s": {"300 K": 15, "600 K": 30, "900 K": 43}, "doping_at_that_power_factor_per_cm3": {"300 K": 1e+20, "600 K": 2e+20, "900 K": 3e+20}, "seebeck_coefficient_at_that_power_factor_microvolt_per_K": {"300 K": 155, "600 K": 168, "900 K": 172}, "gap_of_these_bands_eV": 0.98}, "ground_state": {"method": "r²SCAN", "program": "dft", "energy_above_hull_meV_per_atom": 0, "magnetic_order": "none"}, "notes_on_the_results": {"notes": ["The bands are r²SCAN's, corrected by a fit to HSE06's own levels at 42 k-points. Near the edges the fit misses a point that is left out of it by about 3 meV, on average.", "The bands have a gap of 0.98 eV, against a gap of 0.52 eV in r²SCAN with spin–orbit coupling.", "Within 0.3 eV of their top, the valence bands have maxima at the zone-boundary point k = (0, 1, 0) (one valley) and at Γ (one valley, 0.01 eV lower). Here k is in the reciprocal axes of the conventional cell. Valleys with a barrier of under 15 meV between them count as one.", "The undoped crystal's own electrons and holes change the coefficient by 10 μV/K or more up to 10¹⁸ per cm³ at 900 K, and the second set's often at heavier doping and lower temperature too. Those values hang on the gap, and on giving electrons and holes the same relaxation time.", "The undoped values hang on the gap, and the coefficient above all on the assumption that electrons and holes have the same relaxation time. At 600 K they hold only for a perfect crystal, since a real one's defects can outnumber so few carriers. At 300 K the gap is too wide for the sums to give them.", "The values without an axis are for grains of all orientations side by side. In so low a symmetry the axes are the conductivity's principal ones, which are found anew at each doping and temperature. It can conduct under 5% as well along the third as it does at best, so the coefficient there is of little use, and a few carriers of the other sign can set it.", "The remaining notes are on the crystal's structure and ground state.", "At its size, the gap in r²SCAN is typically 20 to 40% too narrow, by our tests, and can be under half the real one."]}, "run_times": {"this_property": ["r²SCAN+SOC single point with band energies, 10 runs (12 atoms, 100 k-points): from 19 s (bands at 5 k-points) to 69 s (bands at 131 k-points) on 16 vCPUs (AMD EPYC), summing to 6.0 min.", "Gaussian-process model of a hybrid's correction to the bands, 3 runs: 2 to 4 s each on 4 vCPUs (AMD EPYC), summing to 9 s.", "HSE06+SOC single point with band energies, 2 runs (12 atoms, 3×3×3 k-mesh, light settings): 2.9 min (bands at 14 k-points) and 3.2 min (bands at 18 k-points) on 16 vCPUs (AMD EPYC).", "BoltzTraP2, band interpolation and Boltzmann transport (12 atoms, 16 bands, 534 irreducible k-points): 32 s on 4 vCPUs (AMD EPYC).", "BoltzTraP2, band interpolation and search for valleys (12 atoms, 16 bands, 534 irreducible k-points): 30 s on 4 vCPUs (AMD EPYC).", "Together these used 3.3 vCPU-hours."]}}